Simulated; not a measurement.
{"formula": "BaSrCrO4", "space_group": "P2_1/m", "property": "electric field gradients and quadrupole couplings", "method": {"name": "r²SCAN+U (U = 1 eV on Cr)", "program": "dft", "known_error": "In our tests on 74 crystals, none a known magnet or with a U, 83 quadrupole couplings lay typically 10% from the measured ones, but small ones can be far off, and in four salts with nearly degenerate d orbitals Fe's Mössbauer splittings were mostly 1.6 to 3 times too large."}, "notes": ["The gradients are for atoms at rest. Vzz is the tensor's principal value of largest size. A coupling is the size of eQVzz/h, for the isotope's tabulated quadrupole moment Q (Stone, IAEA, INDC(NDS)-0833, 2021). A site's number counts its element's sites in the structure's order.", "The gradients are those of the magnetic state, whose order, uneven filling of the orbitals or slight distortion can give a site a gradient or an asymmetry that the structure's symmetry forbids. Where it makes a site's atoms differ, the largest is given. An NQR line leaves out the hyperfine field of that order, which would split it.", "The remaining notes are on the crystal's structure and ground state.", "In our tests on oxides, the gap in r²SCAN with a U missed measured ones by 0.5 eV on average, and was about as often too wide as too narrow.", "r²SCAN+U can choose the wrong magnetic order, or give one to a crystal that really has none."], "caution": "The crystal's structure or ground state is in some doubt; see the notes after the results.", "values": {"sites": {"Ba": {"Vzz_1e21_V_per_m2": -7.87, "asymmetry": 0.38, "isotope": "137Ba", "quadrupole_coupling_size_MHz": 44.9, "highest_NQR_line_MHz": 23.0}, "Sr": {"Vzz_1e21_V_per_m2": -6.28, "asymmetry": 0.45, "isotope": "87Sr", "quadrupole_coupling_size_MHz": 46.3, "highest_NQR_line_MHz": 7.59}, "Cr": {"Vzz_1e21_V_per_m2": -1.67, "asymmetry": 0.61, "isotope": "53Cr", "quadrupole_coupling_size_MHz": 6.05, "highest_NQR_line_MHz": 3.21}, "O1": {"Vzz_1e21_V_per_m2": 3.16, "asymmetry": 0.39, "Vzz_axis": "towards a neighbouring Cr", "isotope": "17O", "quadrupole_coupling_size_MHz": 1.96, "highest_NQR_line_MHz": 0.571}, "O2": {"Vzz_1e21_V_per_m2": 3.16, "asymmetry": 0.24, "Vzz_axis": "towards a neighbouring Cr", "isotope": "17O", "quadrupole_coupling_size_MHz": 1.96, "highest_NQR_line_MHz": 0.58}, "O3": {"Vzz_1e21_V_per_m2": 3.98, "asymmetry": 0.52, "Vzz_axis": "towards a neighbouring Cr", "isotope": "17O", "quadrupole_coupling_size_MHz": 2.46, "highest_NQR_line_MHz": 0.705}}}, "structure": {"cell": {"a": 5.899, "b": 5.859, "c": 7.255, "beta": 108.8}, "sites": [["Ba", "2e", 0.2108, 0.25, 0.4308], ["Sr", "2e", 0.3039, 0.25, 0.9613], ["Cr", "2e", 0.7498, 0.25, 0.8123], ["O", "2e", 0.9173, 0.25, 0.0597], ["O", "2e", 0.9351, 0.25, 0.6623], ["O", "4f", 0.4571, 0.5191, 0.2384]], "relaxed_in": "r²SCAN+U (U = 1 eV on Cr)", "starting_structure": "a calculated one from the Alexandria database"}, "ground_state": {"method": "r²SCAN+U", "program": "dft", "energy_above_hull_meV_per_atom": 49, "magnetic_order": "antiferromagnetic", "kind_of_order_is_decided_in_this_method": false}, "notes_on_the_results": {"notes": ["By Löwdin's projections, O1's p orbital along the axis of Vzz holds 1.55 electrons, and the two across it 1.69 each on average; O2's p orbital along the axis of Vzz holds 1.56 electrons, and the two across it 1.69 each on average; O3's p orbital along the axis of Vzz holds 1.56 electrons, and the two across it 1.69 each on average. These counts move charge from anions to cations, so they compare only between sites with like neighbours, and to about 0.03 electron. In our tests an imbalance of under 0.2 electron followed the gradient poorly.", "The remaining notes are on the crystal's structure and ground state.", "The magnetic order is undecided, since the lowest states are too close to rank with confidence.", "The gap depends on the order: in r²SCAN+U and on the same k-points, another state, with a net moment of 2.0 μB per formula unit, has a gap that is 0.19 eV narrower.", "The electrons with a U may settle in several states, and this is the lowest that a search found in this cell."]}, "run_times": {"this_property": ["r²SCAN+U single point with electric field gradients (28 atoms, 80 k-points, spin-polarised): 38 s on 16 vCPUs (AMD EPYC).", "r²SCAN+U single point (28 atoms, 80 k-points, spin-polarised): 92 s on 16 vCPUs (AMD EPYC).", "Together these used 35 vCPU-minutes."]}}